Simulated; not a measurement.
{"formula": "La7GdO12", "space_group": "I2_12_12_1", "property": "Mössbauer parameters", "of": {"nucleus": "155Gd"}, "method": {"name": "r²SCAN", "program": "dft", "known_error": "In our tests its isomer shifts missed 17 measured ones by 0.02 mm/s on average, of a range of 0.7."}, "notes": ["The parameters are for atoms at rest. Velocities are for the γ ray of 86.5 keV. The coupling is eQVzz, for the ground level's tabulated quadrupole moment Q of +1270 mb (Stone, IAEA, INDC(NDS)-0833, 2021).", "The isomer shift is against a source in SmPd₃, from the density at the nucleus by a straight line that is fitted to the measured shifts of 17 sites. Thirteen of those sites are in closely related silicides, and none is in an oxide. In our tests on three metals, Vzz was 0.4 to 1.6 times the measured one.", "Spin–orbit coupling is left out, which can move the gradients at and beside Gd. In our tests it moved some heavy elements' by next to nothing, and Bi's in Bi₂Se₃ by over half.", "The gradients are those of the magnetic state, whose order, uneven filling of the orbitals or slight distortion can give a site a gradient or an asymmetry that the structure's symmetry forbids.", "The remaining notes are on the crystal's structure and ground state.", "The gap in r²SCAN is typically 20 to 30% too narrow, by our tests.", "r²SCAN can choose the wrong magnetic order, or give one to a crystal that really has none."], "caution": "The crystal's structure or ground state is in some doubt; see the notes after the results.", "structure": {"cell": {"a": 11.294, "b": 11.302, "c": 11.319}, "sites": [["La", "4a", 0.2208, 0, 0.25], ["La", "4a", 0.724, 0, 0.25], ["La", "4b", 0.25, 0.7783, 0], ["La", "4c", 0, 0.25, 0.2186], ["La", "4c", 0, 0.25, 0.7234], ["La", "8d", 0.0011, 0.0038, 0.9975], ["Gd", "4b", 0.25, 0.2811, 0], ["O", "8d", 0.1006, 0.1375, 0.3713], ["O", "8d", 0.108, 0.3556, 0.8741], ["O", "8d", 0.1284, 0.1019, 0.6405], ["O", "8d", 0.129, 0.3973, 0.1356], ["O", "8d", 0.1391, 0.3725, 0.6027], ["O", "8d", 0.1442, 0.1335, 0.0978]], "relaxed_in": "r²SCAN", "starting_structure": "a guess, made by putting other elements into another crystal's structure, and relaxing or resizing it with learned potentials"}, "values": {"sites": {"Gd": {"isomer_shift_mm_per_s": 0.52, "quadrupole_coupling_mm_per_s": -4.01, "Vzz_1e21_V_per_m2": -9.1, "asymmetry": 0.12, "Vzz_axis": "at 73° to its shortest bond (to O)"}}}, "ground_state": {"method": "r²SCAN", "program": "dft", "energy_above_hull_meV_per_atom": 8, "magnetic_order": "ferromagnetic", "kind_of_order_is_decided_in_this_method": false}, "notes_on_the_results": {"notes": ["No hyperfine field is given, since in our tests at Eu and Gd its contact part was 3 to 8 times the whole measured field.", "The remaining notes are on the crystal's structure and ground state.", "The magnetic order is undecided, since the lowest states are too close to rank with confidence."]}, "run_times": {"this_property": ["r²SCAN single point with electric field gradients (40 atoms, 72 k-points, spin-polarised): 99 s on 16 vCPUs (AMD EPYC)."]}}